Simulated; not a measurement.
{"material": "amorphous Si₆₄Mg₃₆ oxide", "family": "silicate glasses and oxynitrides", "design": {"base": "Si", "second": "Mg", "second_percent": 36, "third": null, "third_percent": 0, "fourth": null, "fourth_percent": 0, "nitrogen": 0}, "nominal_atomic_percent": {"Mg": 13.64, "O": 62.12, "Si": 24.24}, "method": "One cell of this glass, which learned potentials quenched from the melt and DFT then relaxed. One cell's values scatter about the glass's. Springs kept the hot anions from pairing. So fast a quench leaves more disorder than a real glass has, and the composition may really crystallise or unmix. VASP then calculated the cells in r²SCAN+rVV10 at one k-point, without spin. A cell counts as relaxed if no force is over 0.15 eV/Å. A learned potential proposes how the ions follow a strain or a field, and directions in which it slides are pinned. That can leave one cell's modulus a fifth too high. The moduli are Voigt's averages, an upper bound. Neighbours are counted within 1.32 times the cation's usual distance to its three nearest anions, and their means are over the cations. The mean bond length averages each kind of bond's median. The formation energy is from the elements' crystals and molecules, whose runs had their own cutoff and k-meshes, with no correction. The electrons' responses are plain r²SCAN's. The spectrum is of independent electrons on a finer mesh, with the empty bands raised by HSE06's shift. Tauc's line is fitted where α is 30,000 to 200,000 per cm, and no gap is given where it ends well below the cells' lowest transitions. The index is at 633 nm, from ε∞ in a finite field, with that spectrum's dispersion.", "check_against_measurements": {"summary": "Against measurements on dense films and bulk glasses of oxides and oxynitrides, this method's mean error, and its root-mean-square error in a change, were: density 1% low and 5% (45 cases); Young's modulus 18% low and 21% (29 cases); index 1% high and 3% (34 cases); dielectric constant κ 3% low and 37% (76 cases); Tauc gap 13% low and 23% (31 cases, and 1 with no value). Over amorphous materials of all sorts, they were 1% high and 2% for 50 bond lengths, and 1% high and 13% for 53 coordination numbers. No formation energy or thermal conductivity was compared.", "properties": {"density": {"bar": "met", "least_change_taken_as_resolved": "12%"}, "Young's modulus": {"bar": "missed, with an error in a change of 21% (23% among films), against a bar of 11% and 64% for predicting no change", "least_change_taken_as_resolved": "26%"}, "refractive index": {"bar": "missed, with an error in a change of 4.1% among films, against a bar of 3.5% and 19% for predicting no change", "least_change_taken_as_resolved": "7%"}, "dielectric constant κ": {"bar": "missed, with an error in a change of 37% (45% among films), against a bar of 15% and 90% for predicting no change", "least_change_taken_as_resolved": "57%"}, "Tauc gap": {"bar": "missed, with an error in a change of 23%, against a bar of 9% and 39% for predicting no change", "least_change_taken_as_resolved": "26%"}, "mean bond length": {"bar": "missed, with an error in a change of 2.7% among films, against a bar of 2% and 22% for predicting no change", "least_change_taken_as_resolved": "4%"}, "mean coordination number": {"bar": "missed, with an error in a change of 13% (15% among films), against a bar of 10% and 69% for predicting no change", "least_change_taken_as_resolved": "17%"}}}, "atoms_in_the_cell": {"Mg": 14, "O": 62, "Si": 24}, "density_g_per_cm3": 2.706, "youngs_modulus_gpa": 92.035, "mean_coordination": 4.342, "mean_bond_length_angstrom": 1.797, "formation_energy_ev_per_atom": -2.983, "static_dielectric_constant": 5.812, "refractive_index": 1.571, "tauc_gap_ev": 6.311, "bulk_modulus_gpa": 64.336, "shear_modulus_gpa": 36.476, "electronic_dielectric_constant": 2.437, "hse06_gap_between_levels_at_gamma_ev": 5.97, "failures": [], "structure_from_the_learned_potential": {"cubic_cell_side_angstrom": 10.737, "positions_angstrom": {"Mg": [[3.183, 5.448, 4.689], [6.08, 6.922, 1.86], [7.845, 10.33, 2.102], [9.964, 9.685, 7.393], [7.852, 5.798, 3.976], [7.807, 7.907, 10.066], [3.5, 4.635, 1.698], [8.913, 2.883, 0.723], [2.854, 10.099, 1.675], [10.315, 2.304, 8.478], [10.246, 8.81, 1.736], [1.308, 0.126, 9.548], [3.24, 1.831, 3.017], [9.212, 7.951, 5.221]], "O": [[5.444, 7.446, 7.032], [1.082, 4.097, 4.765], [2.174, 6.215, 0.713], [0.594, 4.365, 0.066], [6.152, 8.95, 2.261], [8.941, 5.817, 8.028], [10.595, 1.932, 3.945], [10.46, 6.658, 1.12], [1.441, 6.57, 4.599], [3.991, 6.937, 9.074], [5.812, 3.023, 7.289], [8.48, 6.007, 10.506], [10.329, 7.775, 6.849], [10.362, 8.228, 3.643], [8.561, 9.372, 0.517], [9.069, 8.78, 8.913], [6.663, 5.011, 9.103], [4.759, 1.238, 8.849], [2.254, 1.816, 4.922], [9.605, 5.804, 4.801], [4.845, 1.591, 5.327], [4.308, 3.829, 9.298], [4.898, 9.464, 9.473], [2.85, 8.104, 7.127], [6.507, 3.464, 4.751], [3.637, 6.379, 2.792], [1.92, 8.346, 2.553], [6.877, 10.567, 4.011], [7.339, 7.386, 5.133], [6.08, 7.493, 10.652], [8.984, 3.528, 9.483], [1.139, 10.069, 7.692], [9.796, 10.626, 2.472], [3.626, 5.659, 6.534], [0.325, 9.555, 0.007], [2.513, 3.008, 1.338], [1.66, 0.619, 2.491], [9.053, 9.975, 5.662], [5.038, 8.672, 4.66], [10.692, 2.153, 1.291], [5.013, 5.223, 0.652], [3.708, 8.252, 0.742], [5.4, 0.687, 0.546], [9.794, 0.46, 9.172], [4.219, 10.674, 3.037], [6.421, 3.103, 10.715], [5.506, 2.605, 2.379], [1.626, 9.21, 5.118], [3.947, 3.905, 3.677], [2.986, 0.08, 10.574], [7.454, 1.379, 6.055], [3.335, 10.611, 6.464], [8.914, 4.43, 1.874], [6.639, 9.629, 6.444], [6.183, 5.281, 3.098], [0.124, 2.321, 6.616], [7.733, 1.46, 1.428], [3.229, 2.474, 7.221], [0.468, 6.543, 9.26], [8.101, 6.916, 2.234], [0.515, 5.407, 6.89], [1.19, 2.119, 9.718]], "Si": [[6.258, 1.94, 1.086], [1.198, 2.861, 0.403], [8.967, 5.911, 1.357], [2.873, 7.272, 1.738], [3.381, 1.401, 6.02], [5.575, 4.405, 10.156], [5.462, 9.733, 3.472], [3.941, 6.935, 7.41], [10.428, 6.485, 7.793], [0.725, 2.514, 5.18], [4.501, 2.688, 8.194], [0.723, 5.959, 0.0], [1.139, 8.113, 4.064], [0.12, 1.065, 2.589], [4.481, 0.194, 10.029], [6.129, 8.212, 5.809], [0.335, 5.456, 5.277], [6.187, 2.352, 5.88], [7.585, 10.583, 5.533], [9.601, 9.828, 10.046], [4.682, 7.985, 10.103], [8.281, 4.953, 9.221], [2.194, 9.469, 6.641], [5.57, 3.863, 3.468]]}}, "structure_relaxed_by_dft": {"cubic_cell_side_angstrom": 10.718, "positions_angstrom": {"Mg": [[3.2, 5.447, 4.679], [6.082, 6.908, 1.857], [7.816, 10.301, 2.087], [9.954, 9.675, 7.37], [7.835, 5.793, 3.977], [7.794, 7.888, 10.026], [3.493, 4.628, 1.705], [8.892, 2.875, 0.718], [2.843, 10.081, 1.659], [10.296, 2.297, 8.465], [10.218, 8.781, 1.734], [1.301, 0.122, 9.528], [3.221, 1.826, 3.007], [9.195, 7.936, 5.206]], "O": [[5.434, 7.424, 7.033], [1.07, 4.077, 4.752], [2.181, 6.205, 0.714], [0.589, 4.359, 0.068], [6.138, 8.929, 2.261], [8.937, 5.815, 8.015], [10.562, 1.919, 3.936], [10.451, 6.649, 1.125], [1.449, 6.556, 4.591], [3.973, 6.914, 9.071], [5.804, 3.038, 7.282], [8.473, 5.996, 10.494], [10.33, 7.77, 6.823], [10.345, 8.211, 3.636], [8.535, 9.344, 0.506], [9.074, 8.749, 8.886], [6.649, 5.023, 9.084], [4.742, 1.25, 8.823], [2.245, 1.799, 4.909], [9.586, 5.799, 4.801], [4.843, 1.598, 5.321], [4.286, 3.846, 9.284], [4.894, 9.446, 9.44], [2.847, 8.075, 7.113], [6.51, 3.464, 4.74], [3.632, 6.366, 2.802], [1.927, 8.337, 2.555], [6.853, 10.548, 4.008], [7.319, 7.383, 5.122], [6.077, 7.479, 10.637], [8.966, 3.519, 9.467], [1.143, 10.047, 7.682], [9.766, 10.593, 2.459], [3.625, 5.62, 6.533], [0.33, 9.525, 0.014], [2.515, 3.002, 1.335], [1.653, 0.614, 2.481], [9.035, 9.952, 5.644], [5.012, 8.659, 4.661], [10.669, 2.147, 1.287], [5.003, 5.233, 0.663], [3.706, 8.245, 0.744], [5.387, 0.685, 0.54], [9.778, 0.454, 9.156], [4.202, 10.661, 3.026], [6.401, 3.11, 10.693], [5.504, 2.6, 2.376], [1.633, 9.2, 5.109], [3.937, 3.89, 3.671], [2.974, 0.075, 10.544], [7.452, 1.384, 6.051], [3.343, 10.593, 6.465], [8.9, 4.415, 1.881], [6.618, 9.621, 6.444], [6.167, 5.285, 3.098], [0.115, 2.291, 6.606], [7.721, 1.452, 1.415], [3.212, 2.488, 7.202], [0.483, 6.549, 9.243], [8.096, 6.914, 2.242], [0.529, 5.394, 6.881], [1.189, 2.11, 9.699]], "Si": [[6.246, 1.938, 1.077], [1.197, 2.855, 0.402], [8.959, 5.901, 1.366], [2.878, 7.261, 1.74], [3.376, 1.401, 6.01], [5.559, 4.418, 10.138], [5.438, 9.716, 3.469], [3.933, 6.902, 7.408], [10.424, 6.482, 7.777], [0.717, 2.496, 5.169], [4.483, 2.705, 8.177], [0.732, 5.951, 10.717], [1.144, 8.101, 4.057], [0.11, 1.053, 2.58], [4.472, 0.196, 9.996], [6.107, 8.2, 5.81], [0.341, 5.444, 5.267], [6.185, 2.36, 5.875], [7.568, 10.569, 5.525], [9.588, 9.8, 10.027], [4.676, 7.971, 10.084], [8.269, 4.949, 9.205], [2.204, 9.448, 6.633], [5.564, 3.857, 3.462]]}}, "run_times": ["melt and quench on the learned potential PET-MAD-S 1.6 (with VASP's single points, to correct its pressure), 6 runs (98 to 100 atoms): 4,746 to 7,143 s each on 4 vCPUs (AMD EPYC).", "r²SCAN+rVV10 relaxation in VASP, 6 runs (98 to 100 atoms): 171 to 819 s each on 16 vCPUs (AMD EPYC, Intel Xeon).", "r²SCAN response to a field in VASP, 4 runs (98 to 100 atoms): 760 to 1,241 s each on 16 vCPUs (AMD EPYC).", "r²SCAN response to a field in VASP (again, by damped steps, as the Born charges had missed their sum rule) (100 atoms): 1,289 s on 16 vCPUs (AMD EPYC).", "r²SCAN+rVV10 force constants in VASP, 4 runs (98 to 100 atoms): 394 to 648 s each on 16 vCPUs (AMD EPYC, Intel Xeon).", "r²SCAN+rVV10 elastic constants in VASP, 6 runs (98 to 100 atoms): 573 to 1,010 s each on 16 vCPUs (AMD EPYC, Intel Xeon).", "HSE06 levels in VASP, 4 runs (98 to 100 atoms): 91 to 187 s each on 16 vCPUs (AMD EPYC, Intel Xeon).", "r²SCAN optical spectrum in VASP, 4 runs (98 to 100 atoms): 299 to 657 s each on 16 vCPUs (AMD EPYC, Intel Xeon)."]}